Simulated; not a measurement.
{"material": "amorphous C₅₇Si₂₈O₁₀H₅ at 2.458 g/cm³", "nominal_atomic_percent": {"C": 57.0, "H": 5.0, "O": 10.0, "Si": 28.0}, "how_its_cells_were_made": "Learned potentials (NEPs) cooled 6 melts of about 104 atoms (starting temperature 4000 K) at 35 to 560 K/ps, at the stated density. Of several coolings of each, the amorphous one of lowest energy was annealed by the learned potential PET-MAD. The amorphous ones were 5 from NEP89. VASP, in r²SCAN+rVV10 without spin, then relaxed each glass's atoms at 0 K. Springs hindered gas molecules from forming while it was hot, and O from bonding to C or H. The density is an input. So fast a quench leaves far more dangling bonds than a real film has, and the composition may really crystallise or unmix.", "remarks": ["Some of these results are doubtful; see the notes after them."], "cell": "Number 5 of 5. One cell's values scatter about the glass's.", "atoms_in_the_cell": {"C": 59, "H": 6, "O": 10, "Si": 29}, "structure": {"method": "A learned potential's quench, last relaxed in r²SCAN+rVV10 by our DFT code.", "cubic_cell_side_angstrom": 10.45, "positions_angstrom": {"C": [[8.21, 1.76, 7.3], [3.44, 9.78, 1.51], [9.04, 9.0, 8.14], [6.59, 5.85, 6.9], [7.82, 2.02, 4.6], [8.2, 7.74, 6.07], [3.45, 5.12, 6.71], [9.1, 2.19, 3.83], [9.92, 3.31, 4.03], [9.47, 1.36, 2.68], [8.03, 8.45, 0.01], [5.02, 2.67, 10.43], [3.39, 3.71, 2.56], [5.32, 3.97, 10.03], [3.32, 6.29, 3.41], [9.21, 0.8, 7.46], [1.6, 10.43, 4.23], [8.35, 8.13, 9.08], [8.9, 9.5, 0.57], [6.09, 5.34, 5.58], [9.15, 0.19, 10.01], [4.32, 8.75, 1.75], [6.55, 6.53, 0.17], [7.39, 2.18, 8.42], [5.02, 2.37, 1.38], [4.14, 3.88, 6.05], [1.41, 4.68, 3.46], [9.27, 10.3, 8.57], [5.58, 3.9, 5.63], [3.84, 6.64, 6.49], [2.76, 4.86, 3.17], [6.55, 3.12, 6.5], [1.96, 3.32, 6.51], [0.74, 1.24, 6.13], [5.79, 4.16, 8.72], [7.04, 7.75, 0.77], [7.55, 6.84, 7.06], [6.8, 10.41, 2.57], [0.22, 1.57, 1.95], [1.95, 4.76, 6.57], [9.98, 9.5, 5.95], [6.01, 5.53, 8.24], [3.22, 1.38, 5.64], [6.45, 3.11, 7.95], [7.67, 7.1, 8.48], [10.16, 0.38, 6.43], [9.12, 8.7, 6.7], [2.6, 2.55, 2.22], [1.81, 0.89, 5.22], [9.29, 8.72, 3.21], [0.71, 3.43, 3.36], [0.84, 2.5, 6.9], [6.11, 7.95, 4.13], [6.79, 6.33, 9.25], [0.54, 5.83, 3.7], [7.64, 2.38, 6.06], [4.86, 3.64, 2.27], [3.19, 2.83, 6.06], [1.2, 2.48, 2.47]], "H": [[1.76, 5.01, 5.5], [3.65, 4.91, 7.77], [6.97, 5.32, 4.93], [10.35, 3.05, 6.96], [2.46, 10.17, 3.62], [4.85, 1.88, 9.7]], "O": [[2.13, 8.48, 9.82], [0.29, 4.96, 0.85], [2.71, 9.21, 6.85], [2.57, 1.01, 8.42], [4.81, 0.12, 7.72], [2.16, 5.84, 9.57], [9.7, 5.32, 6.21], [1.71, 3.39, 9.56], [10.34, 5.11, 8.67], [1.01, 7.18, 7.31]], "Si": [[3.06, 7.12, 9.94], [1.7, 7.25, 4.14], [0.38, 0.86, 0.18], [0.46, 5.65, 7.24], [3.88, 6.88, 1.67], [6.76, 1.58, 1.57], [10.21, 8.32, 1.54], [3.31, 0.25, 7.18], [5.46, 5.21, 1.06], [0.97, 4.81, 9.86], [1.33, 2.0, 8.8], [3.8, 1.11, 2.11], [6.78, 0.44, 4.4], [0.28, 9.15, 4.3], [7.46, 1.1, 9.9], [7.91, 5.44, 2.87], [1.74, 9.42, 0.68], [2.29, 7.69, 6.37], [6.08, 8.72, 2.32], [9.52, 5.04, 4.58], [4.72, 7.14, 8.13], [6.68, 9.0, 5.69], [5.9, 3.03, 3.86], [5.9, 9.37, 7.97], [4.85, 6.62, 4.78], [10.04, 6.0, 1.96], [8.05, 7.47, 4.09], [8.58, 10.18, 2.31], [4.57, 1.08, 4.31]]}}, "density": {"method": "It's an input.", "g_per_cm3": 2.46}, "pressure": {"method": "The static pressure at that density, in r²SCAN+rVV10 by our DFT code.", "known_error": "It was within 1.5 GPa of VASP's in 19 films. It depends on the quench, and isn't a prediction of a deposited film's stress.", "gpa": -1.7}, "thermal_conductivity": {"method": "Calculated by the harmonic theory of Allen and Feldman, in r²SCAN+rVV10 without spin, by our plane-wave PAW DFT code. That relaxed the cell's atoms again at its volume, to 0.003 eV/Å, and found its force constants by perturbation theory, at 500 eV and the k-point (¼, ¼, ¼). They were interpolated to 4×4×4 wavevectors. The long-ranged forces of the Born charges are left out in this cell, where the filled and empty levels at that k-point, which may be a defect's, lie within 0.5 eV, and the levels there are smeared by 0.05 eV. A mode's diffusivity sums its couplings to the others by the heat flux, and we gave that sum's delta function a Gaussian's standard deviation of 2 meV, which is four spacings of the lower half of the modes. The modes have Bose–Einstein statistics, and the structure is frozen at every temperature. Anharmonicity, the long free paths of sound waves, any electrons' heat and a film's interfaces are left out.", "known_error": "It failed its check, and can read far too low. For 17 films of silicon nitride, silicon and carbon at room temperature, it gave a median 0.7 of the measured value, and 0.4 to 1.0 for eight in ten. It told them apart no better than one constant does. Hydrogenated silicon came out at a third of the measured value, and a bulk diamond-like carbon at under a tenth. Three carbon films read 0.8 to 1.5 at room temperature, and 0.4 to 0.9 at 100 K.", "cautions": ["Some of these results are doubtful; see the notes after them."], "at_300_k_w_per_m_k": 1.02, "along_x_y_and_z_at_300_k_w_per_m_k": [0.886, 1.16, 1.0], "by_temperature_w_per_m_k": {"100 K": 0.409, "150 K": 0.635, "200 K": 0.803, "250 K": 0.926, "300 K": 1.02, "400 K": 1.14, "500 K": 1.21, "600 K": 1.25}, "notes_on_the_results": {"cautions": ["In this cell, halving or doubling the Gaussian changes the value at 100 K by 10%."]}}, "notes_on_the_results": {"remarks": ["1 of the 6 melts ended with crystallites or stacked layers, and is left out."]}, "run_times": ["r²SCAN+rVV10 relaxation, perturbation theory and Allen–Feldman sums in our DFT code (104 atoms): 497 s on 16 vCPUs (AMD EPYC)."]}